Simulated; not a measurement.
{"formula": "Ba2Sc2Si2O", "space_group": "I4/mmm", "property": "optical response and colour of a metal", "method": {"name": "r²SCAN+rVV10", "program": "dft", "known_error": "In our tests on 21 metals, its reflectance near 633 nm missed the measured one by 4 percentage points in the median, but by 19 to 28 in copper, TiN and AuAl₂, and in an earlier test by 38 in VN."}, "notes": ["The spectrum is that of independent particles, without local fields or spin–orbit coupling. The free electrons' damping isn't calculated, but taken as 0.1 eV. The transitions between bands are smeared by 0.1 eV, and their lifetimes, which would smooth peaks and dips, are left out.", "A reflectance is a flat surface's at normal incidence, and the colour is that of its mirror reflection in daylight. They and ε are means over polarisations. The film is free-standing and has that mean ε, and the sunlight is AM1.5G. The sphere is far smaller than the wavelength, and a value for a range is a mean over photon energy. The dip is the lowest clear local minimum from 390 to 750 nm, and its place is only rough.", "Local fields would change ε most for light polarised perpendicular to its layers."], "caution": "Some of these results are doubtful; see the notes after them.", "values": {"unscreened_plasma_energy_of_free_electrons_eV": null, "polarisation_of_plasmon_and_onset": "none, as they are those of the mean ε", "lowest_plasmon_eV": null, "interband_onset_eV": null, "reflectance_percent": {"450 nm": 35, "550 nm": 41, "633 nm": 37, "650 nm": 38}, "permittivity_at_633_nm": {"ε1": 5.6, "ε2": 10}, "dip_in_reflectance": {"wavelength_nm": 450, "reflectance_percent": 35}, "interband_ε2": {"0.5 eV": 19, "0.75 eV": 19, "1 eV": 14, "1.25 eV": 12, "1.5 eV": 15, "2 eV": 9.6, "3 eV": 11, "5 eV": 6.1}, "colour_CIELAB": {"L*": 69, "a*": -6, "b*": 4, "C*": 8}, "sunlight_absorbed_by_an_opaque_piece_percent": 58, "daylight_through_a_10_nm_film_percent": 36, "width_of_hyperbolic_range_eV": 0.0, "absorption_of_a_small_sphere_in_water_um2_per_um3": {"400 to 700 nm": 15, "700 to 1350 nm": 5.2}, "mean_interband_ε2_from_800_to_2500_nm": 16}, "structure": {"cell": {"a": 4.429, "c": 17.324}, "sites": [["Ba", "4e", 0, 0, 0.1696], ["Sc", "4c", 0, 0.5, 0], ["Si", "4e", 0, 0, 0.3925], ["O", "2a", 0, 0, 0]], "relaxed_in": "r²SCAN+rVV10", "starting_structure": "a guess, made by putting other elements into another crystal's structure, and relaxing or resizing it with learned potentials"}, "ground_state": {"method": "r²SCAN+rVV10", "program": "dft", "energy_above_hull_meV_per_atom": 0, "magnetic_order": "none"}, "notes_on_the_results": {"notes": ["In this method it is a semimetal, whose few free carriers depend on how the Fermi level is smeared. Their plasma energy comes out about 0.1 eV (0.2 across c and 0.1 along c), which is too rough to count as a value, and the plasmon gets none either.", "Up to 8 eV, the mean ε₂ of the transitions between bands has local peaks of 23 at 0.6 eV, 18 at 1.6 eV, 13 at 2.3 eV and 12 at 3.1 eV. It is already over 1 at 0.3 eV, the lowest energy that is looked at, so no onset is given.", "At 633 nm, depending on the polarisation, it reflects 39% across c and 33% along c, a contrast of 6 points.", "Between 0.5 and 5 eV, a small sphere of it in water absorbs with its most prominent peak at 2.61 eV, where its cross-section for each volume is 20 μm² per μm³ and ε is 1.6 + 8.0i for the polarisation that absorbs most. By 5 eV that cross-section has risen further, to 61. The sphere's plasmon needs ε₁ near −3.5 and a small ε₂.", "From 4.58 eV to 5.61 eV, ε₁ is negative for one polarisation and positive for another, and that is the widest of several such stretches. But to count as hyperbolic it has to be larger in size than ε₂ in both, and no such range is 0.05 eV wide. Within that stretch it comes nearest at 4.82 eV, where ε is 1.2 + 4.6i across c and −2.2 + 8.0i along c.", "The remaining notes are on the crystal's structure and ground state.", "The ground state's bands, in r²SCAN+rVV10, touch or overlap only slightly, and that functional can close a real gap."]}, "run_times": {"this_property": ["r²SCAN+rVV10 single point with independent-particle optics (7 atoms, 400 k-points, 68 empty bands, k·p interpolation between the k-points): 22 min on 4 vCPUs (Intel Xeon)."]}}